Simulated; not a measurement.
{"material": "Al on diamond(001)", "family": "contacts to diamond", "design": {"semiconductor": "diamond", "face": "(001)", "contact": "Al", "termination": null}, "name": "Al on diamond(001)", "semiconductor": "diamond", "semiconductor_face": "(001)", "contact": "Al", "contact_structure": "fcc", "contact_space_group": "Fm-3m", "spin": "none, so any magnetic order is left out", "terminating_element": null, "segregated_element": null, "method": "Periodic cells of alternating semiconductor and contact, each with two interfaces and its own orientation of the contact, which takes the strain. The learned potential PET-MAD chose each cell's endings and arrangement. Our DFT code then relaxed all but the semiconductor's middle in r²SCAN (PAW, 480 eV). A barrier joins r²SCAN's Fermi level to the bulk's HSE06 band edges through the electrostatic potential in that middle, with spin–orbit coupling in the valence edge. It and the interface energy are means of the cell's two interfaces. The interface energy is against the bulk semiconductor and the strained contact, whose strain energy is the learned potential's, at the chemical potentials given, which are in the middle of any range that is left free, and against the pure element for any added atoms. That with no reservoir has each cell at the potentials that favour it least, of those that the two crystals allow. A relaxation has settled once its forces are under 0.12 eV/Å and the next step promises under 0.03 eV, or once they are under 0.35 eV/Å and two steps have gained under 0.03 eV.", "check_against_measurements": {"summary": "This method failed its comparison with measurements on such contacts. Against published hole barriers of 38 contacts on bare or terminated diamond, it was 0.62 eV off (root mean square), and 0.31 eV too high on average. The difference between two contacts or terminations was 0.66 eV off, which ties with the 0.67 eV of predicting none. Compounds and interface energies are unchecked. That comparison came before terminated faces were made to keep their order, and a rerun of most of those cases was no better. The calculated gap is 5.30 eV, against a measured 5.47 (as quoted by Baumann and Nemanich, Journal of Applied Physics 83, 2072, 1998). So these values are this method's, and aren't known to be a real contact's.", "properties": {}}, "notes": ["every interface is clean and at 0 K; the search lets the outer 3 to 4 Å of each crystal mix, which for a reactive metal can take up most or all of the contact, as that may be only 11 Å thick", "the search is short and can miss the lowest arrangement, and the barriers have no image lowering or band bending", "the k-mesh is shifted to leave out the zone's centre, so states at a band's very edge aren't sampled; a negative barrier means that the Fermi level lies in the band, and its size is rough", "VASP supplied the band edges' small steps from the k-mesh to the true extrema, and the spin–orbit shift"], "electron_barrier_eV": 4.45, "hole_barrier_eV": 0.85, "hse06_band_gap_eV": 5.3, "interface_energy_J_per_m2": 3.42, "interface_energy_with_no_reservoir_J_per_m2": 3.42, "values_are": "means over the cells", "cells_without_a_result": 0, "barrier_standard_error_eV": 0.25, "barrier_standard_error_is": "from these cells' scatter", "chemical_potentials_against_the_elements_eV": {"C": 0.0, "Al": 0.0}, "cells": [{"contact_face": "(111)", "contact_strains_percent": [3.0, 1.9], "area_angstrom2": 50.7, "formula": "C176Al42", "electron_barrier_eV": 4.19, "hole_barrier_eV": 1.1, "interface_energy_J_per_m2": 3.24, "k_mesh": [6, 4, 1], "largest_force_eV_per_angstrom": 0.298, "relaxation_settled": true, "thickest_mixed_layer_angstrom": 0.0, "contact_atoms": 42, "contact_atoms_over_3.6_angstrom_from_the_semiconductors": 28, "structure_from_the_learned_potential": {"lattice_angstrom": [[-5.035, 0.0, 0.0], [-2.518, -10.071, 0.0], [0.534, -2.818, 33.608]], "species": ["Al", "Al", "Al", "Al", "Al", "Al", "Al", "Al", "Al", "Al", "Al", "Al", "Al", "Al", "C", "C", "C", "C", "C", "C", "C", "C", "C", "C", "C", "C", "C", "C", "C", "C", "C", "C", "C", "C", "C", "C", "C", "C", "C", "C", "C", "C", "C", "C", "C", "C", "C", "C", "C", "C", "C", "C", "C", "C", "C", "C", "C", "C", "C", "C", "C", "C", "C", "C", "C", "C", "C", "C", "C", "C", "C", "C", "C", "C", "C", "C", "C", "C", "C", "C", "C", "C", "C", "C", "C", "C", "C", "C", "C", "C", "C", "C", "C", "C", "C", "C", "C", "C", "C", "C", "C", "C", "C", "C", "C", "C", "C", "C", "C", "C", "C", "C", "C", "C", "C", "C", "C", "C", "C", "C", "C", "C", "C", "C", "C", "C", "C", "C", "C", "C", "C", "C", "C", "C", "C", "C", "C", "C", "C", "C", "C", "C", "C", "C", "C", "C", "C", "C", "C", "C", "C", "C", "C", "C", "C", "C", "C", "C", "C", "C", "C", "C", "C", "C", "C", "C", "C", "C", "C", "C", "C", "C", "C", "C", "C", "C", "C", "C", "C", "C", "C", "C", "C", "C", "C", "C", "C", "C", "C", "C", "Al", "Al", "Al", "Al", "Al", "Al", "Al", "Al", "Al", "Al", "Al", "Al", "Al", "Al", "Al", "Al", "Al", "Al", "Al", "Al", "Al", "Al", "Al", "Al", "Al", "Al", "Al", "Al"], "cartesian_positions_angstrom": [[-3.473, -4.813, -13.87], [-0.937, -0.459, -13.873], [-5.941, -9.116, -13.873], [-5.935, -6.221, -13.863], [-3.43, -7.67, -13.856], [-0.888, -3.362, -13.841], [-3.406, -1.92, -13.841], [-2.537, -3.472, -11.731], [-5.066, -1.832, -11.722], [-2.524, -6.2, -11.708], [-2.528, -9.112, -11.673], [-5.058, -7.66, -11.66], [-2.56, -0.481, -11.524], [-5.073, -4.811, -11.408], [-2.525, -6.727, -9.738], [-2.516, -8.388, -9.733], [-5.036, -6.656, -9.739], [-5.036, -8.417, -9.735], [-2.52, -3.309, -9.729], [-5.035, -1.732, -9.722], [-5.038, -3.403, -9.716], [-2.515, -1.654, -9.72], [-3.778, -8.727, -8.924], [-6.293, -8.724, -8.922], [-6.302, -6.392, -8.921], [-3.777, -6.378, -8.918], [-1.27, -3.682, -8.907], [-1.253, -1.353, -8.913], [-3.772, -3.682, -8.908], [-3.78, -1.356, -8.913], [-3.766, -10.076, -8.092], [-1.27, -5.04, -8.103], [-3.784, -0.002, -8.097], [-3.778, -5.032, -8.089], [-3.782, -7.555, -7.925], [-6.293, -7.559, -7.916], [-1.263, -2.514, -7.911], [-3.779, -2.517, -7.908], [-5.048, -5.03, -7.169], [-2.515, -10.071, -7.166], [-2.519, -0.007, -7.177], [-2.518, -5.036, -7.172], [-2.523, -7.549, -7.067], [-5.035, -7.556, -7.067], [-5.041, -2.522, -7.061], [-2.52, -2.52, -7.062], [-2.52, -8.824, -6.229], [-5.03, -3.793, -6.219], [-2.524, -6.276, -6.23], [-5.035, -6.28, -6.23], [-5.036, -8.832, -6.234], [-5.038, -1.248, -6.224], [-2.524, -3.792, -6.224], [-2.517, -1.247, -6.228], [-6.299, -6.282, -5.344], [-6.292, -8.831, -5.345], [-3.781, -8.829, -5.341], [-1.261, -3.79, -5.342], [-3.778, -6.289, -5.339], [-1.26, -1.237, -5.338], [-3.776, -3.79, -5.329], [-3.776, -1.242, -5.34], [-3.777, -7.558, -4.452], [-1.26, -2.514, -4.458], [-6.293, -7.557, -4.458], [-3.774, -2.513, -4.453], [-1.258, -5.036, -4.448], [-6.296, -10.071, -4.443], [-3.778, -5.042, -4.446], [-3.775, -10.069, -4.44], [-5.036, -10.071, -3.561], [-5.036, -7.553, -3.561], [-5.036, -5.036, -3.561], [-2.518, -10.071, -3.561], [-2.518, -7.553, -3.561], [-2.518, -5.036, -3.561], [-2.518, -2.518, -3.561], [-5.036, -2.518, -3.561], [-5.036, -8.812, -2.67], [-5.036, -6.294, -2.67], [-5.036, -3.777, -2.67], [-2.518, -8.812, -2.67], [-2.518, -6.294, -2.67], [-2.518, -3.777, -2.67], [-2.518, -1.259, -2.67], [-5.036, -1.259, -2.67], [-1.259, -1.259, -1.78], [-3.777, -8.812, -1.78], [-3.777, -6.294, -1.78], [-3.777, -1.259, -1.78], [-6.294, -8.812, -1.78], [-6.294, -6.294, -1.78], [-1.259, -3.777, -1.78], [-3.777, -3.777, -1.78], [-3.777, -10.071, -0.89], [-3.777, -7.553, -0.89], [-3.777, -5.036, -0.89], [-3.777, 0.0, -0.89], [-6.294, -7.553, -0.89], [-6.294, -5.036, -0.89], [-1.259, -2.518, -0.89], [-3.777, -2.518, -0.89], [-5.036, -2.518, 0.0], [-2.518, -10.071, 0.0], [-2.518, -7.553, 0.0], [-2.518, -2.518, 0.0], [-5.036, -10.071, 0.0], [-5.036, -7.553, 0.0], [-5.036, -5.036, 0.0], [-2.518, -5.036, 0.0], [-5.036, -1.259, 0.89], [-2.518, -8.812, 0.89], [-2.518, -6.294, 0.89], [-2.518, -1.259, 0.89], [-5.036, -8.812, 0.89], [-5.036, -6.294, 0.89], [-5.036, -3.777, 0.89], [-2.518, -3.777, 0.89], [-3.777, -3.777, 1.78], [-3.777, -1.259, 1.78], [-6.294, -8.812, 1.78], [-1.259, -3.777, 1.78], [-1.259, -1.259, 1.78], [-3.777, -8.812, 1.78], [-3.777, -6.294, 1.78], [-6.294, -6.294, 1.78], [-3.777, -2.518, 2.67], [-6.294, -10.071, 2.67], [-6.294, -7.553, 2.67], [-1.259, -2.518, 2.67], [-3.777, -10.071, 2.67], [-3.777, -7.553, 2.67], [-3.777, -5.036, 2.67], [-1.259, -5.036, 2.67], [-2.518, -5.036, 3.561], [-2.518, -2.518, 3.561], [-5.036, -10.071, 3.561], [-5.036, -5.036, 3.561], [-5.036, -2.518, 3.561], [-2.518, -10.071, 3.561], [-2.518, -7.553, 3.561], [-5.036, -7.553, 3.561], [-5.038, -8.823, 4.452], [-5.04, -1.244, 4.45], [-2.523, -3.791, 4.446], [-2.522, -1.246, 4.446], [-2.52, -6.282, 4.448], [-2.52, -8.825, 4.45], [-5.032, -3.791, 4.448], [-5.04, -6.281, 4.446], [-3.778, -8.818, 5.341], [-1.265, -1.247, 5.331], [-1.26, -3.789, 5.336], [-6.298, -8.825, 5.339], [-3.777, -3.792, 5.34], [-3.779, -1.245, 5.335], [-6.296, -6.277, 5.337], [-3.782, -6.283, 5.333], [-1.265, -2.513, 6.172], [-3.784, -2.518, 6.172], [-3.787, -7.546, 6.182], [-6.303, -7.551, 6.173], [-3.78, -10.07, 6.278], [-3.788, -5.043, 6.283], [-6.301, -10.073, 6.286], [-1.261, -5.035, 6.284], [-5.044, -2.521, 7.015], [-2.523, -2.519, 7.021], [-5.052, -7.547, 7.027], [-2.521, -7.554, 7.028], [-0.013, -0.005, 7.211], [-5.038, -5.039, 7.21], [-5.033, -10.077, 7.21], [-2.527, -5.04, 7.205], [-5.05, -1.362, 8.018], [-5.04, -3.683, 8.016], [-2.523, -1.358, 8.023], [-2.536, -3.686, 8.016], [-5.043, -6.385, 8.038], [-2.531, -8.722, 8.032], [-5.043, -8.717, 8.026], [-2.528, -6.386, 8.03], [-3.787, -1.656, 8.829], [-1.274, -3.396, 8.824], [-1.268, -1.731, 8.831], [-3.786, -3.314, 8.836], [-3.781, -6.732, 8.846], [-6.304, -8.428, 8.841], [-3.788, -8.389, 8.847], [-6.307, -6.662, 8.851], [-1.222, -4.765, 10.535], [-3.738, -0.426, 10.608], [-6.274, -7.622, 10.761], [-3.766, -9.062, 10.793], [-3.767, -6.153, 10.809], [-1.23, -1.76, 10.833], [-3.759, -3.42, 10.838], [-5.413, -3.313, 12.947], [-2.89, -1.868, 12.947], [-2.862, -7.618, 12.967], [-5.399, -6.171, 12.969], [-5.394, -9.066, 12.979], [-2.83, -4.762, 12.988], [-0.32, -0.407, 12.988], [-2.05, -3.292, 15.224], [-4.567, -1.88, 15.218], [-2.047, -0.421, 15.222], [-2.043, -6.182, 15.247], [-4.559, -4.745, 15.226], [-7.079, -9.055, 15.243], [-4.564, -7.612, 15.223], [-1.188, -4.748, 17.501], [-3.715, -3.295, 17.492], [-1.195, -1.861, 17.476], [-6.235, -7.617, 17.501], [-3.71, -6.164, 17.497], [-3.713, -0.42, 17.496], [-3.717, -9.059, 17.476]]}, "structure_relaxed_in_r2scan": {"lattice_angstrom": [[-5.035, 0.0, 0.0], [-2.518, -10.071, 0.0], [0.573, -2.75, 33.463]], "species": ["Al", "Al", "Al", "Al", "Al", "Al", "Al", "Al", "Al", "Al", "Al", "Al", "Al", "Al", "C", "C", "C", "C", "C", "C", "C", "C", "C", "C", "C", "C", "C", "C", "C", "C", "C", "C", "C", "C", "C", "C", "C", "C", "C", "C", "C", "C", "C", "C", "C", "C", "C", "C", "C", "C", "C", "C", "C", "C", "C", "C", "C", "C", "C", "C", "C", "C", "C", "C", "C", "C", "C", "C", "C", "C", "C", "C", "C", "C", "C", "C", "C", "C", "C", "C", "C", "C", "C", "C", "C", "C", "C", "C", "C", "C", "C", "C", "C", "C", "C", "C", "C", "C", "C", "C", "C", "C", "C", "C", "C", "C", "C", "C", "C", "C", "C", "C", "C", "C", "C", "C", "C", "C", "C", "C", "C", "C", "C", "C", "C", "C", "C", "C", "C", "C", "C", "C", "C", "C", "C", "C", "C", "C", "C", "C", "C", "C", "C", "C", "C", "C", "C", "C", "C", "C", "C", "C", "C", "C", "C", "C", "C", "C", "C", "C", "C", "C", "C", "C", "C", "C", "C", "C", "C", "C", "C", "C", "C", "C", "C", "C", "C", "C", "C", "C", "C", "C", "C", "C", "C", "C", "C", "C", "C", "C", "Al", "Al", "Al", "Al", "Al", "Al", "Al", "Al", "Al", "Al", "Al", "Al", "Al", "Al", "Al", "Al", "Al", "Al", "Al", "Al", "Al", "Al", "Al", "Al", "Al", "Al", "Al", "Al"], "cartesian_positions_angstrom": [[-3.522, -4.846, -13.79], [-0.982, -0.464, -13.8], [-5.971, -9.154, -13.799], [-5.954, -6.251, -13.798], [-3.445, -7.691, -13.786], [-0.901, -3.371, -13.796], [-3.421, -1.961, -13.786], [-2.534, -3.497, -11.706], [-5.066, -1.829, -11.696], [-2.541, -6.21, -11.678], [-2.545, -9.126, -11.634], [-5.06, -7.687, -11.606], [-2.576, -0.484, -11.468], [-5.082, -4.845, -11.33], [-2.516, -6.724, -9.733], [-2.516, -8.395, -9.729], [-5.037, -6.602, -9.742], [-5.035, -8.478, -9.732], [-2.518, -3.31, -9.727], [-5.036, -1.718, -9.72], [-5.035, -3.416, -9.709], [-2.518, -1.633, -9.705], [-3.775, -8.731, -8.918], [-6.296, -8.734, -8.916], [-6.297, -6.374, -8.912], [-3.776, -6.377, -8.917], [-1.269, -3.685, -8.902], [-1.25, -1.351, -8.903], [-3.767, -3.685, -8.902], [-3.788, -1.351, -8.903], [-3.774, -10.074, -8.088], [-1.272, -5.028, -8.091], [-3.783, -0.007, -8.091], [-3.765, -5.032, -8.089], [-3.786, -7.555, -7.926], [-6.288, -7.556, -7.926], [-1.261, -2.516, -7.909], [-3.777, -2.517, -7.91], [-5.04, -5.032, -7.169], [-2.517, -10.068, -7.166], [-2.522, -0.004, -7.165], [-2.516, -5.036, -7.159], [-2.52, -7.554, -7.08], [-5.037, -7.553, -7.073], [-5.035, -2.517, -7.065], [-2.52, -2.518, -7.064], [-2.521, -8.822, -6.228], [-5.032, -3.788, -6.222], [-2.524, -6.285, -6.227], [-5.034, -6.279, -6.227], [-5.033, -8.824, -6.225], [-5.035, -1.245, -6.22], [-2.521, -3.789, -6.219], [-2.519, -1.249, -6.219], [-6.298, -6.283, -5.344], [-6.296, -8.831, -5.342], [-3.777, -8.825, -5.336], [-1.258, -3.788, -5.342], [-3.778, -6.285, -5.337], [-1.259, -1.239, -5.336], [-3.777, -3.787, -5.334], [-3.778, -1.245, -5.335], [-3.776, -7.554, -4.453], [-1.258, -2.516, -4.455], [-6.294, -7.556, -4.459], [-3.777, -2.516, -4.451], [-1.258, -5.034, -4.451], [-6.295, -10.074, -4.443], [-3.777, -5.037, -4.448], [-3.776, -10.069, -4.442], [-5.036, -10.071, -3.561], [-5.036, -7.553, -3.561], [-5.036, -5.036, -3.561], [-2.518, -10.071, -3.561], [-2.518, -7.553, -3.561], [-2.518, -5.036, -3.561], [-2.518, -2.518, -3.561], [-5.036, -2.518, -3.561], [-5.036, -8.812, -2.67], [-5.036, -6.294, -2.67], [-5.036, -3.777, -2.67], [-2.518, -8.812, -2.67], [-2.518, -6.294, -2.67], [-2.518, -3.777, -2.67], [-2.518, -1.259, -2.67], [-5.036, -1.259, -2.67], [-1.259, -1.259, -1.78], [-3.777, -8.812, -1.78], [-3.777, -6.294, -1.78], [-3.777, -1.259, -1.78], [-6.294, -8.812, -1.78], [-6.294, -6.294, -1.78], [-1.259, -3.777, -1.78], [-3.777, -3.777, -1.78], [-3.777, -10.071, -0.89], [-3.777, -7.553, -0.89], [-3.777, -5.036, -0.89], [-3.777, 0.0, -0.89], [-6.294, -7.553, -0.89], [-6.294, -5.036, -0.89], [-1.259, -2.518, -0.89], [-3.777, -2.518, -0.89], [-5.036, -2.518, 0.0], [-2.518, -10.071, 0.0], [-2.518, -7.553, 0.0], [-2.518, -2.518, 0.0], [-5.036, -10.071, 0.0], [-5.036, -7.553, 0.0], [-5.036, -5.036, 0.0], [-2.518, -5.036, 0.0], [-5.036, -1.259, 0.89], [-2.518, -8.812, 0.89], [-2.518, -6.294, 0.89], [-2.518, -1.259, 0.89], [-5.036, -8.812, 0.89], [-5.036, -6.294, 0.89], [-5.036, -3.777, 0.89], [-2.518, -3.777, 0.89], [-3.777, -3.777, 1.78], [-3.777, -1.259, 1.78], [-6.294, -8.812, 1.78], [-1.259, -3.777, 1.78], [-1.259, -1.259, 1.78], [-3.777, -8.812, 1.78], [-3.777, -6.294, 1.78], [-6.294, -6.294, 1.78], [-3.777, -2.518, 2.67], [-6.294, -10.071, 2.67], [-6.294, -7.553, 2.67], [-1.259, -2.518, 2.67], [-3.777, -10.071, 2.67], [-3.777, -7.553, 2.67], [-3.777, -5.036, 2.67], [-1.259, -5.036, 2.67], [-2.518, -5.036, 3.561], [-2.518, -2.518, 3.561], [-5.036, -10.071, 3.561], [-5.036, -5.036, 3.561], [-5.036, -2.518, 3.561], [-2.518, -10.071, 3.561], [-2.518, -7.553, 3.561], [-5.036, -7.553, 3.561], [-5.036, -8.823, 4.448], [-5.039, -1.245, 4.447], [-2.518, -3.79, 4.446], [-2.519, -1.247, 4.448], [-2.52, -6.283, 4.452], [-2.519, -8.826, 4.448], [-5.035, -3.792, 4.444], [-5.037, -6.282, 4.45], [-3.778, -8.822, 5.339], [-1.261, -1.245, 5.334], [-1.258, -3.792, 5.334], [-6.296, -8.828, 5.339], [-3.778, -3.794, 5.332], [-3.78, -1.248, 5.336], [-6.295, -6.279, 5.34], [-3.78, -6.287, 5.34], [-1.262, -2.518, 6.176], [-3.78, -2.522, 6.175], [-3.781, -7.554, 6.194], [-6.297, -7.554, 6.188], [-3.782, -10.07, 6.278], [-3.78, -5.04, 6.276], [-6.295, -10.076, 6.286], [-1.263, -5.034, 6.289], [-5.039, -2.522, 7.022], [-2.522, -2.523, 7.022], [-5.046, -7.551, 7.046], [-2.515, -7.559, 7.044], [-0.013, -0.009, 7.201], [-5.026, -5.03, 7.202], [-5.029, -10.075, 7.206], [-2.533, -5.035, 7.202], [-5.046, -1.355, 8.017], [-5.029, -3.688, 8.019], [-2.515, -1.352, 8.014], [-2.534, -3.692, 8.016], [-5.038, -6.37, 8.038], [-2.522, -8.74, 8.036], [-5.041, -8.735, 8.037], [-2.527, -6.377, 8.035], [-3.781, -1.632, 8.822], [-1.267, -3.416, 8.819], [-1.263, -1.727, 8.833], [-3.779, -3.31, 8.84], [-3.781, -6.729, 8.854], [-6.301, -8.495, 8.858], [-3.78, -8.396, 8.849], [-6.302, -6.601, 8.862], [-1.206, -4.783, 10.473], [-3.73, -0.397, 10.537], [-6.271, -7.62, 10.72], [-3.745, -9.053, 10.769], [-3.76, -6.154, 10.789], [-1.238, -1.733, 10.817], [-3.76, -3.443, 10.818], [-5.396, -3.289, 12.908], [-2.882, -1.886, 12.907], [-2.847, -7.612, 12.91], [-5.373, -6.17, 12.926], [-5.369, -9.074, 12.919], [-2.78, -4.772, 12.918], [-0.271, -0.386, 12.918], [-2.025, -3.284, 15.17], [-4.551, -1.868, 15.162], [-2.026, -0.42, 15.162], [-2.016, -6.168, 15.184], [-4.541, -4.741, 15.164], [-7.052, -9.048, 15.178], [-4.555, -7.612, 15.154], [-1.178, -4.714, 17.427], [-3.703, -3.261, 17.426], [-1.189, -1.832, 17.408], [-6.218, -7.581, 17.429], [-3.699, -6.137, 17.421], [-3.688, -0.387, 17.436], [-3.712, -9.031, 17.41]]}}, {"contact_face": "(100)", "contact_strains_percent": [-0.3, -0.3], "area_angstrom2": 31.7, "formula": "C110Al28", "electron_barrier_eV": 4.7, "hole_barrier_eV": 0.6, "interface_energy_J_per_m2": 3.61, "k_mesh": [6, 6, 1], "largest_force_eV_per_angstrom": 0.328, "relaxation_settled": true, "thickest_mixed_layer_angstrom": 0.0, "contact_atoms": 28, "contact_atoms_over_3.6_angstrom_from_the_semiconductors": 20, "structure_from_the_learned_potential": {"lattice_angstrom": [[2.518, 5.035, 0.0], [-5.035, 2.518, 0.0], [1.339, -0.016, 34.258]], "species": ["Al", "Al", "Al", "Al", "Al", "Al", "Al", "Al", "C", "C", "C", "C", "C", "C", "C", "C", "C", "C", "C", "C", "C", "C", "C", "C", "C", "C", "C", "C", "C", "C", "C", "C", "C", "C", "C", "C", "C", "C", "C", "C", "C", "C", "C", "C", "C", "C", "C", "C", "C", "C", "C", "C", "C", "C", "C", "C", "C", "C", "C", "C", "C", "C", "C", "C", "C", "C", "C", "C", "C", "C", "C", "C", "C", "C", "C", "C", "C", "C", "C", "C", "C", "C", "C", "C", "C", "C", "C", "C", "C", "C", "C", "C", "C", "C", "C", "C", "C", "C", "C", "C", "C", "C", "C", "C", "C", "C", "C", "C", "C", "C", "C", "C", "C", "C", "C", "C", "C", "C", "Al", "Al", "Al", "Al", "Al", "Al", "Al", "Al", "Al", "Al", "Al", "Al", "Al", "Al", "Al", "Al", "Al", "Al", "Al", "Al"], "cartesian_positions_angstrom": [[-1.218, 1.94, -13.591], [-0.008, 4.413, -13.569], [-3.893, 3.093, -13.58], [-2.618, 5.669, -13.558], [-2.275, 3.865, -11.698], [-0.276, 6.207, -11.685], [0.147, 2.759, -11.242], [2.338, 4.786, -11.223], [-0.001, 1.258, -9.863], [-2.513, 4.251, -9.734], [0.01, 5.826, -9.728], [-2.53, 5.897, -9.692], [0.017, 4.174, -9.693], [-3.793, 3.83, -8.972], [-1.232, 1.21, -8.964], [-1.264, 3.874, -8.89], [-1.249, 6.195, -8.893], [1.26, 3.778, -8.859], [-3.748, 2.511, -8.066], [-1.283, 2.525, -8.068], [1.323, 5.03, -7.975], [1.196, 2.522, -7.972], [-1.254, 5.036, -7.905], [-2.514, 2.518, -7.147], [-5.009, 2.518, -7.118], [-0.029, 2.516, -7.114], [0.026, 5.033, -7.086], [-2.535, 5.039, -7.082], [-2.504, 1.259, -6.227], [-2.528, 3.774, -6.229], [0.003, 1.258, -6.227], [-0.006, 3.776, -6.213], [-2.511, 6.299, -6.215], [-1.253, 1.253, -5.337], [-3.776, 3.775, -5.337], [-1.253, 6.294, -5.336], [1.26, 3.777, -5.334], [-1.265, 3.776, -5.335], [-1.255, 2.517, -4.45], [-3.778, 2.515, -4.447], [1.26, 5.032, -4.442], [1.257, 2.517, -4.446], [-1.26, 5.035, -4.446], [0.0, 5.036, -3.561], [-2.518, 2.518, -3.561], [-2.518, 5.036, -3.561], [0.0, 0.0, -3.561], [0.0, 2.518, -3.561], [0.0, 6.294, -2.67], [-2.518, 3.777, -2.67], [-2.518, 6.294, -2.67], [0.0, 1.259, -2.67], [0.0, 3.777, -2.67], [1.259, 3.777, -1.78], [-1.259, 1.259, -1.78], [-1.259, 3.777, -1.78], [-1.259, 6.294, -1.78], [-3.777, 3.777, -1.78], [1.259, 5.036, -0.89], [-1.259, 2.518, -0.89], [-1.259, 5.036, -0.89], [-3.777, 2.518, -0.89], [1.259, 2.518, -0.89], [-2.518, 5.036, 0.0], [0.0, 0.0, 0.0], [0.0, 2.518, 0.0], [0.0, 5.036, 0.0], [-2.518, 2.518, 0.0], [-2.518, 6.294, 0.89], [0.0, 1.259, 0.89], [0.0, 3.777, 0.89], [-2.518, 1.259, 0.89], [-2.518, 3.777, 0.89], [-1.259, 3.777, 1.78], [-1.259, 6.294, 1.78], [-3.777, 3.777, 1.78], [1.259, 3.777, 1.78], [-1.259, 1.259, 1.78], [-1.259, 5.036, 2.67], [-3.777, 2.518, 2.67], [1.259, 2.518, 2.67], [1.259, 5.036, 2.67], [-1.259, 2.518, 2.67], [0.0, 2.518, 3.561], [0.0, 5.036, 3.561], [-2.518, 2.518, 3.561], [-2.518, 5.036, 3.561], [0.0, 0.0, 3.561], [-2.514, 6.292, 4.44], [-0.006, 3.775, 4.451], [-2.515, 1.264, 4.449], [0.003, 1.253, 4.457], [-2.52, 3.78, 4.454], [1.262, 3.776, 5.326], [-1.258, 6.295, 5.326], [-3.776, 3.776, 5.346], [-1.252, 1.266, 5.341], [-1.27, 3.774, 5.348], [1.273, 5.038, 6.196], [-1.277, 5.041, 6.201], [-3.748, 2.514, 6.231], [1.232, 2.518, 6.233], [-1.263, 2.515, 6.268], [0.001, 5.038, 7.028], [-2.58, 5.041, 7.09], [-4.975, 2.514, 7.087], [-2.496, 2.508, 7.188], [-0.029, 2.53, 7.184], [-2.526, 6.294, 7.978], [-0.011, 3.878, 8.008], [0.006, 6.197, 8.007], [-2.545, 3.829, 8.085], [0.018, 1.211, 8.085], [-1.271, 5.899, 8.806], [1.265, 4.182, 8.811], [-1.264, 4.245, 8.849], [-1.265, 0.794, 8.845], [-3.781, 3.78, 8.983], [-3.607, 5.284, 10.35], [-3.936, 2.277, 10.357], [-0.992, 3.855, 10.806], [-1.518, 1.166, 10.808], [1.334, 4.392, 12.677], [0.098, 1.929, 12.697], [-1.272, 5.654, 12.682], [-2.574, 3.087, 12.705], [-4.398, 2.51, 14.701], [-1.864, 1.245, 14.652], [-3.1, 5.017, 14.701], [-0.593, 3.768, 14.651], [-1.21, 5.661, 16.687], [1.272, 4.383, 16.689], [-2.473, 3.135, 16.685], [0.016, 1.876, 16.688], [-0.592, 3.766, 18.723], [-3.091, 5.017, 18.673], [-1.862, 1.243, 18.72], [-4.389, 2.511, 18.671]]}, "structure_relaxed_in_r2scan": {"lattice_angstrom": [[2.518, 5.035, 0.0], [-5.035, 2.518, 0.0], [1.303, -0.003, 33.725]], "species": ["Al", "Al", "Al", "Al", "Al", "Al", "Al", "Al", "C", "C", "C", "C", "C", "C", "C", "C", "C", "C", "C", "C", "C", "C", "C", "C", "C", "C", "C", "C", "C", "C", "C", "C", "C", "C", "C", "C", "C", "C", "C", "C", "C", "C", "C", "C", "C", "C", "C", "C", "C", "C", "C", "C", "C", "C", "C", "C", "C", "C", "C", "C", "C", "C", "C", "C", "C", "C", "C", "C", "C", "C", "C", "C", "C", "C", "C", "C", "C", "C", "C", "C", "C", "C", "C", "C", "C", "C", "C", "C", "C", "C", "C", "C", "C", "C", "C", "C", "C", "C", "C", "C", "C", "C", "C", "C", "C", "C", "C", "C", "C", "C", "C", "C", "C", "C", "C", "C", "C", "C", "Al", "Al", "Al", "Al", "Al", "Al", "Al", "Al", "Al", "Al", "Al", "Al", "Al", "Al", "Al", "Al", "Al", "Al", "Al", "Al"], "cartesian_positions_angstrom": [[-1.193, 1.9, -13.43], [0.029, 4.397, -13.42], [-3.896, 3.101, -13.434], [-2.629, 5.661, -13.411], [-2.148, 3.85, -11.657], [-0.415, 6.197, -11.646], [0.26, 2.752, -11.181], [2.234, 4.805, -11.175], [-0.002, 1.261, -9.866], [-2.508, 4.213, -9.734], [-0.008, 5.86, -9.728], [-2.517, 5.887, -9.709], [0.008, 4.18, -9.703], [-3.786, 3.812, -8.971], [-1.248, 1.223, -8.968], [-1.264, 3.867, -8.891], [-1.253, 6.21, -8.892], [1.265, 3.776, -8.871], [-3.756, 2.511, -8.075], [-1.277, 2.526, -8.081], [1.316, 5.032, -7.986], [1.201, 2.518, -7.986], [-1.258, 5.04, -7.92], [-2.514, 2.518, -7.161], [-5.005, 2.52, -7.125], [-0.031, 2.518, -7.124], [0.017, 5.037, -7.091], [-2.533, 5.041, -7.09], [-2.51, 1.265, -6.232], [-2.529, 3.775, -6.235], [0.002, 1.26, -6.23], [-0.002, 3.777, -6.22], [-2.517, 6.298, -6.216], [-1.256, 1.262, -5.345], [-3.777, 3.778, -5.341], [-1.255, 6.297, -5.339], [1.256, 3.78, -5.335], [-1.264, 3.774, -5.343], [-1.261, 2.517, -4.451], [-3.775, 2.52, -4.45], [1.255, 5.04, -4.449], [1.264, 2.521, -4.449], [-1.26, 5.034, -4.451], [0.0, 5.036, -3.561], [-2.518, 2.518, -3.561], [-2.518, 5.036, -3.561], [0.0, 0.0, -3.561], [0.0, 2.518, -3.561], [0.0, 6.294, -2.67], [-2.518, 3.777, -2.67], [-2.518, 6.294, -2.67], [0.0, 1.259, -2.67], [0.0, 3.777, -2.67], [1.259, 3.777, -1.78], [-1.259, 1.259, -1.78], [-1.259, 3.777, -1.78], [-1.259, 6.294, -1.78], [-3.777, 3.777, -1.78], [1.259, 5.036, -0.89], [-1.259, 2.518, -0.89], [-1.259, 5.036, -0.89], [-3.777, 2.518, -0.89], [1.259, 2.518, -0.89], [-2.518, 5.036, 0.0], [0.0, 0.0, 0.0], [0.0, 2.518, 0.0], [0.0, 5.036, 0.0], [-2.518, 2.518, 0.0], [-2.518, 6.294, 0.89], [0.0, 1.259, 0.89], [0.0, 3.777, 0.89], [-2.518, 1.259, 0.89], [-2.518, 3.777, 0.89], [-1.259, 3.777, 1.78], [-1.259, 6.294, 1.78], [-3.777, 3.777, 1.78], [1.259, 3.777, 1.78], [-1.259, 1.259, 1.78], [-1.259, 5.036, 2.67], [-3.777, 2.518, 2.67], [1.259, 2.518, 2.67], [1.259, 5.036, 2.67], [-1.259, 2.518, 2.67], [0.0, 2.518, 3.561], [0.0, 5.036, 3.561], [-2.518, 2.518, 3.561], [-2.518, 5.036, 3.561], [0.0, 0.0, 3.561], [-2.518, 6.294, 4.447], [-0.006, 3.773, 4.45], [-2.513, 1.262, 4.45], [0.002, 1.263, 4.456], [-2.518, 3.774, 4.461], [1.256, 3.772, 5.33], [-1.256, 6.295, 5.331], [-3.778, 3.773, 5.35], [-1.252, 1.265, 5.344], [-1.263, 3.773, 5.349], [1.275, 5.036, 6.203], [-1.278, 5.036, 6.205], [-3.747, 2.515, 6.246], [1.232, 2.517, 6.243], [-1.257, 2.516, 6.274], [-0.002, 5.044, 7.032], [-2.572, 5.039, 7.101], [-4.981, 2.506, 7.102], [-2.494, 2.506, 7.191], [-0.019, 2.533, 7.191], [-2.517, 6.289, 7.993], [-0.007, 3.872, 8.006], [-0.001, 6.209, 8.012], [-2.529, 3.81, 8.076], [0.005, 1.223, 8.073], [-1.264, 5.884, 8.83], [1.262, 4.179, 8.825], [-1.255, 4.208, 8.843], [-1.269, 0.825, 8.844], [-3.779, 3.768, 8.97], [-3.506, 5.26, 10.289], [-4.039, 2.279, 10.295], [-0.863, 3.858, 10.764], [-1.64, 1.164, 10.771], [1.344, 4.391, 12.532], [0.107, 1.91, 12.551], [-1.311, 5.656, 12.536], [-2.595, 3.108, 12.552], [-4.406, 2.51, 14.511], [-1.875, 1.238, 14.448], [-3.119, 5.017, 14.511], [-0.613, 3.771, 14.448], [-1.22, 5.653, 16.42], [1.249, 4.388, 16.419], [-2.483, 3.133, 16.419], [-0.008, 1.875, 16.42], [-0.615, 3.769, 18.396], [-3.121, 5.014, 18.33], [-1.877, 1.236, 18.393], [-4.406, 2.507, 18.33]]}}], "run_times": ["structure search with the learned potential PET-MAD, 2 runs (138 to 218 atoms): 790 to 1,468 s each on 16 vCPUs (AMD EPYC).", "r²SCAN relaxation in our DFT code, 2 runs (138 to 218 atoms): 164 to 323 s each on 16 vCPUs (Intel Xeon).", "r²SCAN single point in our DFT code (218 atoms): 523 s on 16 vCPUs (AMD EPYC).", "r²SCAN single point in our DFT code (138 atoms): 79 s on 16 vCPUs (AMD EPYC)."]}